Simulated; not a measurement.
{"formula": "La4PtTeSe2", "space_group": "P2/m", "property": "relaxed structure and formation energy", "method": {"name": "r²SCAN+rVV10", "program": "dft"}, "notes": ["A learned potential took the relaxation's first steps, and DFT finished it. No distortion of lower symmetry was looked for, except any that an order of spins or orbitals brings, so the crystal may be unstable against one.", "The values with spin–orbit coupling rest on a further run, with no atom moved. All the others leave it out.", "The hull is built from a list of measured and predicted phases of these elements, in the same method. Most of those were relaxed by a learned potential and then loosely by DFT, which in a few left the potential's cell as it was.", "In our tests the cohesive energies of 22 transition metals missed by 0.4 eV per atom on average, and a compound carries its elements' errors in proportion.", "The states at the Fermi level are averaged over about 0.1 eV.", "A label such as La1 counts that element's sites, in the structure's order.", "Our list of phases has no other structure of this formula, so none was compared."], "structure": {"cell": {"a": 7.624, "b": 4.281, "c": 7.715, "beta": 109.59}, "sites": [["La", "2m", 0.2651, 0, 0.7613], ["La", "2n", 0.235, 0.5, 0.2251], ["Pt", "1a", 0, 0, 0], ["Te", "1f", 0, 0.5, 0.5], ["Se", "1e", 0.5, 0.5, 0], ["Se", "1g", 0.5, 0, 0.5]], "relaxed_in": "r²SCAN+rVV10", "before_relaxation": {"source": "a calculated one from the Alexandria database", "space_group": "P2/m", "cell": {"a": 7.639, "b": 4.303, "c": 7.719, "beta": 109.43}, "sites": [["La", "2m", 0.265, 0, 0.7613], ["La", "2n", 0.2385, 0.5, 0.2282], ["Pt", "1a", 0, 0, 0], ["Te", "1f", 0, 0.5, 0.5], ["Se", "1e", 0.5, 0.5, 0], ["Se", "1g", 0.5, 0, 0.5]]}}, "values": {"formation_energy_eV_per_atom": -1.854, "energy_above_hull_meV_per_atom": 53, "cohesive_energy_eV_per_atom": 5.72, "band_gap_eV": 0.0, "states_at_fermi_level_per_eV_per_atom": 0.63, "unenhanced_sommerfeld_coefficient_mJ_per_K2_per_mol_of_atoms": 1.48, "density_g_per_cm3": 7.25, "volume_Å3_per_atom": 29.65, "magnetic_order": "none", "formation_energy_with_spin_orbit_eV_per_atom": -1.846, "band_gap_with_spin_orbit_eV": 0.0, "states_at_fermi_level_with_spin_orbit_per_eV_per_atom": 0.65, "dimensions_of_bonding": 3, "is_polar": false, "nearest_neighbours_Å": {"La–Pt": 2.95, "La–Se": 3.0, "La–Te": 3.16}, "neighbours": {"La1": "3 Se (2 at 3.00 and 1 at 3.11 Å), 1 Pt at 3.16 Å and 2 Te at 3.16 Å", "La2": "2 Pt at 2.95 Å, 3 Se (1 at 3.07 and 2 at 3.21 Å) and 1 Te at 3.20 Å", "Pt": "6 La (4 at 2.95 and 2 at 3.16 Å) [octahedron]", "Te": "6 La (4 at 3.16 and 2 at 3.20 Å)", "Se1": "6 La (4 at 3.00 and 2 at 3.07 Å)", "Se2": "6 La (2 at 3.11 and 4 at 3.21 Å)"}, "lowest_mixture_of_other_formulas": [{"formula": "LaSe", "space_group": "Fm-3m", "share_of_atoms": 0.5, "formation_energy_eV_per_atom": -2.274, "structure_is_from": "the Materials Project"}, {"formula": "La6PtTe5", "space_group": "C2/m", "share_of_atoms": 0.3, "formation_energy_eV_per_atom": -1.743, "structure_is_from": "Alexandria"}, {"formula": "LaPt", "space_group": "Cmcm", "share_of_atoms": 0.2, "formation_energy_eV_per_atom": -1.237, "structure_is_from": "the Materials Project"}], "energy_above_that_mixture_meV_per_atom": 53}, "notes_on_the_results": {"notes": ["Through its 2 Te and 3 Se, La1 shares edges with 8 La, and corners with 9 La (La–Se/Te–La 88 to 180°). Through its 1 Te and 3 Se, La2 shares edges with 5 La, and corners with 10 La (La–Se/Te–La 84 to 180°). That count leaves out Pt.", "The formation energy is relative to double hcp La, fcc Pt, trigonal Te and trigonal Se.", "No lower state came from starting with parallel or opposed spins."], "on_the_method": {"known_error": "On compounds with a large volume per atom in our tests, it missed measured formation enthalpies by 0.06 eV per atom and volumes by 1.7% on average. Its competing phases and elements may have used any of our builds. Put on one zero, their energies agreed within 0.13 meV per atom in nine of ten, but about one magnetic run in fifty ended in another state."}}, "run_times": {"relaxation_and_ground_state": ["The learned potential PET-MAD, first guess at the structure, which DFT may not use (8 atoms): 12 s on 4 vCPUs (AMD EPYC).", "r²SCAN+rVV10 single point, 3 runs (8 atoms): from 14 s (128 k-points, light settings) to 27 s (48 k-points, spin-polarised) on 4 vCPUs (AMD EPYC), summing to 57 s.", "r²SCAN+rVV10 single point, 9 runs: from 8 s (8 atoms, 140 k-points, spin-polarised, light settings) to 19 s (16 atoms, 64 k-points, spin-polarised, light settings) on 16 vCPUs (AMD EPYC), summing to 1.9 min.", "r²SCAN+rVV10 relaxation (8 atoms, 168 k-points, 6 steps): 16 s on 16 vCPUs (AMD EPYC).", "r²SCAN+rVV10 single point with band energies (8 atoms, 200 k-points, bands at 274 k-points): 15 s on 16 vCPUs (AMD EPYC).", "r²SCAN+rVV10 single point with density of states (8 atoms, 80 k-points, 640-point k-mesh for the density of states): 12 s on 16 vCPUs (AMD EPYC).", "r²SCAN+rVV10+SOC single point with density of states (8 atoms, 80 k-points, 640-point k-mesh for the density of states): 42 s on 16 vCPUs (AMD EPYC).", "Together these used 58 vCPU-minutes."]}}